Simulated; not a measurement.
{"what": "the Ti 2p XPS line, atom by atom", "series": ["the Ti 2p line in this stack, by the atom's bonds and depth, with typical atoms of the commonest and the most unlike bondings", "the Ti 2p line of Ti in each bonding at an interface, from that of the TiN electrode there, by the stack"], "stack": "amorphous Ta₂O₅ between TiN(001) electrodes", "model": "The clean cell has 270 atoms and an area of 116 Å², with sides of 10.8 and 10.8 Å. It repeats the electrode and the oxide with no vacuum, so it's a shorted capacitor with two interfaces, whose outer planes of metal are 18.3 Å apart. The electrode is 5 atomic planes of rock-salt TiN(001). It has r²SCAN's lattice. The oxide has its exact formula, with no further oxygen for the electrode. So thin a glass lies partly in layers along the electrodes. The learned potential PET-MAD melted the oxide and cooled it over 19 ps to its bulk's density, with springs that kept the electrode whole and the layers from mixing. r²SCAN took the lowest of 3 such stacks, tried 28 local disturbances on it (none of the last round lowered it by over 0.06 eV), and relaxed its atoms and period. It is one model, and a real interface has many structures. A barrier comes from a straight line through the oxide's inner potentials, extended towards the metal, though in a glass they can bend. ", "method": "XPS binding energies by ΔSCF in VASP 6.6.1, with plane waves to 420 eV and PAW potentials, in the meta-GGA r²SCAN, the meta-GGA LAK and the GGA PBEsol, each self-consistent. A binding energy is the total energy with one core electron taken from one atom, less the ground state's, with the atoms held. The valence electrons relax about the hole. The hole is spherical and has no spin, and the other core electrons are frozen, so there are no multiplets, spin–orbit splittings, satellites or widths. The structures were relaxed beforehand in our DFT code's r²SCAN. The runs have the one k-point (¼, ¼, 0), 0.2 eV of Gaussian smearing and no spin. The electron goes to the Fermi level, so the cell stays neutral. The hole's periodic images are removed by this study's own model of a Gaussian charge between grounded plates, with the oxide's calculated optical permittivity. The metal's electrons screen the hole, partly on its own atom, whose gain is counted in the bands within about 1 eV of the Fermi level. Holes are made only in the metal and within about 5.5 Å of it, since in so small a cell a further one and its images can pull the oxide's conduction band down to the Fermi level. The PAW files are N, O, Ta_sv_GW and Ti_sv. Where mixing didn't settle, a run went on by direct minimisation, and any error from FEXCP is that first try's.", "known_errors": "Against measurements, this study's HSE06 values (r²SCAN's at metals) were off on average by 0.32 eV (28.4%) in 55 shifts of atoms at interfaces or defects (with the right sign in 50 of the 51 of 0.3 eV or more), 0.33 eV (12.1%) in 16 shifts between layers (with the right sign in 16 of the 16 of 0.3 eV or more) and 0.42 eV (42% of a typical shift of 1 eV) in 38 lines counted from another element's or from a metal's Fermi level. Our marks are 25% with nine right signs in ten for each of the first two groups, and 0.5 eV for the third. By those, the first misses. Without GeO₂'s values, whose miss led us to change Ge's PAW file, the first group was 0.29 eV (26.6%) off, and the first misses. 49 more measured values have no calculated one. A measured peak's assignment to a bonding is itself often inferred, and some were measured on another shell, as Ga's and Ge's 3d. As a test of the frozen core, HSE06's shifts between gas molecules were set against all-electron ΔSCF in PySCF: Ti 2p was, in one shift, 0.29 eV (7%) too large. The oxide's binding energies include this model's interface dipole, and are probably too high: against 18 measurements, such stacks' barriers for electrons in our DFT code's HSE06 were 0.8 eV off on average (25%) with oxidised interfaces and 1.3 eV (42%) with stoichiometric ones, mostly too low. In r²SCAN, in two stacks on Ru, a 4 × 4 mesh of k-points lowered the metal's line by 0.12 to 0.13 eV, which can be most of a metal atom's shift, and six of the oxide's by up to 0.06 eV (6% of a shift of 1 eV). In four stacks, twice the area moved eight of the oxide's lines by −0.07 to +0.12 eV. It raised most those whose hole draws part of an electron into the oxide, as happens where the barrier is low. ", "conventions": "A shift is positive where the binding energy is higher, and counts from a layer's mean line in the clean stack: Ti 2p from that of the electrode. A mean line is that of the layer's regular inner atoms, with their mean initial state and the mean screening of up to three of them. In the oxide they are those 3 to 5.5 Å from the metal, which screens them more than it would a thick film, and so unevenly that this zero is uncertain by a few tenths of an eV. A shift's initial-state part is that of the core's Kohn–Sham level in the ground state, and its final-state part is the rest, which comes from how the hole is screened. Each binding energy is calculated as a difference from the same line in a gas, and put on an absolute scale by the measured Ti 2p₃/₂ at 465.4 eV in TiCl₄ (as given in Kahk, Faraday Discuss., 236, 364, 2022). A shift uses no measured value. Bader charges are our DFT code's, in r²SCAN, without the hole. Atoms keep their numbers in the clean stack. A depth counts from the plane that divides two layers, which an interface's own atoms can lie on either side of.", "mean_lines": [{"line": "Ti 2p", "layer": "electrode", "inner_atoms": 13, "of_which_a_hole_counts_in_the_mean": 1, "shift_eV": "the zero", "Ti 2p₃/₂ binding energy from the Fermi level, eV": {"r²SCAN": 455.12, "LAK": 454.99, "PBEsol": 455.56}, "standard_deviation_of_their_initial_state_shifts_in_PBEsol_eV": 0.04}], "atoms_with_a_hole": [{"atom": "Ti117", "place": "in the electrode's outer plane at interface 1", "bonds_angstrom": {"N112": 2.049, "N113": 2.066, "N83": 2.096, "N106": 2.138, "N107": 2.147, "O229": 2.205}, "bader_charge": 1.92, "Ti 2p shift, eV": {"r²SCAN": 0.25, "LAK": 0.26, "PBEsol": 0.2}, "parts_of_PBEsol's_shift_eV": {"initial_state": 0.21, "final_state": -0.01}, "Ti 2p₃/₂ binding energy from the Fermi level, eV": {"r²SCAN": 455.37, "LAK": 455.25, "PBEsol": 455.76}}, {"atom": "Ti15", "place": "in the electrode's outer plane at interface 2", "bonds_angstrom": {"N11": 2.015, "N33": 2.02, "N10": 2.055, "N23": 2.156, "N4": 2.221}, "bader_charge": 1.84, "Ti 2p shift, eV": {"r²SCAN": 0.06, "LAK": 0.06, "PBEsol": 0.03}, "parts_of_PBEsol's_shift_eV": {"initial_state": 0.04, "final_state": -0.01}, "Ti 2p₃/₂ binding energy from the Fermi level, eV": {"r²SCAN": 455.18, "LAK": 455.05, "PBEsol": 455.59}}, {"atom": "Ti65", "place": "4.2 Å into the electrode from the electrode's outer plane at interface 2", "bonds_angstrom": {"N61": 2.099, "N60": 2.112, "N55": 2.125, "N54": 2.126, "N83": 2.134, "N31": 2.144}, "bader_charge": 1.82, "Ti 2p shift, eV": {"r²SCAN": -0.02, "LAK": -0.02, "PBEsol": -0.01}, "parts_of_PBEsol's_shift_eV": {"initial_state": -0.01, "final_state": 0.0}, "Ti 2p₃/₂ binding energy from the Fermi level, eV": {"r²SCAN": 455.1, "LAK": 454.97, "PBEsol": 455.55}}], "agreement_of_the_functionals_on_those_shifts": {"margin": 0.1, "all methods": {"on_each_atom's_sign": {"agree": 1, "disagree": 0, "too_close_to_tell": 2}, "on_each_pair's_order": {"agree": 2, "disagree": 0, "too_close_to_tell": 1}}, "LAK against r²SCAN": {"on_each_atom's_sign": {"agree": 1, "disagree": 0, "too_close_to_tell": 2}, "on_each_pair's_order": {"agree": 2, "disagree": 0, "too_close_to_tell": 1}, "mean_difference": 0.00333, "mean_absolute_difference_as_percent_of_the_mean_size": 3.0, "mean_absolute_difference_in_changes_between_atoms_as_percent_of_their_mean_size": 3.7}, "PBEsol against r²SCAN": {"on_each_atom's_sign": {"agree": 1, "disagree": 0, "too_close_to_tell": 2}, "on_each_pair's_order": {"agree": 2, "disagree": 0, "too_close_to_tell": 1}, "mean_difference": -0.0233, "mean_absolute_difference_as_percent_of_the_mean_size": 27.3, "mean_absolute_difference_in_changes_between_atoms_as_percent_of_their_mean_size": 22.2}}, "PBEsol's initial-state shifts of all the Ti atoms, with no hole": [{"layer": "electrode", "bonded_to": "five N", "atoms": 1, "mean_eV": 0.04}, {"layer": "electrode", "bonded_to": "six N", "atoms": 39, "mean_eV": -0.06, "range_eV": [-0.21, 0.08]}, {"layer": "electrode", "bonded_to": "five N and one O", "atoms": 25, "mean_eV": 0.14, "range_eV": [-0.16, 0.42]}], "median minutes for one hole on 32 CPUs, with each functional starting from the last one's orbitals": {"PBEsol": 12.2, "r²SCAN": 11.8, "LAK": 10.5}, "run_times": ["single points of the ground state in VASP, in PBEsol, then r²SCAN, then LAK (270 atoms): 1,966 s on 32 vCPUs (AMD EPYC).", "single points with a core hole in VASP, in PBEsol, then r²SCAN, then LAK, 3 runs (270 atoms): 1,930 to 2,696 s each on 32 vCPUs (AMD EPYC, Intel Xeon)."]}